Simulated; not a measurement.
{"formula": "HfCo3Al2", "space_group": "P4/mmm", "property": "relaxed structure and formation energy", "method": {"name": "r²SCAN", "program": "dft", "known_error": "On magnetic metals in our tests, it missed measured formation enthalpies by 0.08 eV per atom and volumes by 2% on average. Its competing phases and elements may have used any of our builds. Put on one zero, their energies agreed within 0.13 meV per atom in nine of ten, but about one magnetic run in fifty ended in another state."}, "notes": ["A learned potential took the relaxation's first steps, and DFT finished it. No distortion of lower symmetry was looked for, except any that an order of spins or orbitals brings, so the crystal may be unstable against one.", "The values with spin–orbit coupling rest on a further run, with no atom moved and the spins started along c. All the others leave it out.", "The hull is built from a list of measured and predicted phases of these elements, in the same method. Most of those were relaxed by a learned potential and then loosely by DFT, which in a few left the potential's cell as it was.", "In our tests the cohesive energies of 22 transition metals missed by 0.4 eV per atom on average, and a compound carries its elements' errors in proportion.", "The states at the Fermi level are averaged over about 0.1 eV.", "A label such as Co1 counts that element's sites, in the structure's order.", "The formation energy is relative to hcp Hf, ferromagnetic fcc Co (lower in r²SCAN than its usual form) and fcc Al.", "r²SCAN puts the magnetic metals Cr, Fe and Co too low in energy beside many of their compounds, so one that has been made can seem unstable, most of all where that element is among its competing phases. In our tests, the formation energies of CoSb, Co₂P, Zr₂Co, HfCo₂, FeGe, FeSi and Cr₃Si lay about 0.1 to 0.2 eV per atom above measured ones, but those of Pt's alloys with Cr or Fe (CrPt₃, FePt, FePt₃ and Fe₃Pt) lay about as far below.", "r²SCAN can give a metal moments that are too large, or that the real one lacks, and can choose the wrong order."], "caution": "Some of these results are doubtful; see the notes after them.", "values": {"formation_energy_eV_per_atom": -0.43, "energy_above_hull_meV_per_atom": 118, "cohesive_energy_eV_per_atom": 5.05, "band_gap_eV": 0.0, "states_at_fermi_level_per_eV_per_atom": 0.29, "unenhanced_sommerfeld_coefficient_mJ_per_K2_per_mol_of_atoms": 0.69, "density_g_per_cm3": 8.72, "volume_Å3_per_atom": 12.99, "magnetic_order": "antiferromagnetic", "kind_of_order_is_decided_in_this_method": true, "net_moment_μB_per_formula_unit": 0.0, "formation_energy_with_spin_orbit_eV_per_atom": -0.434, "band_gap_with_spin_orbit_eV": 0.0, "states_at_fermi_level_with_spin_orbit_per_eV_per_atom": 0.29, "dimensions_of_bonding": 3, "is_polar": false, "nearest_neighbours_Å": {"Co–Al": 2.51, "Hf–Co": 2.66}, "neighbours": {"Hf": "8 Co at 2.66 Å, 4 Hf at 2.95 Å and 2 Al at 3.08 Å", "Co1": "8 Al at 2.51 Å and 6 Co (2 at 2.82 and 4 at 2.95 Å)", "Co2": "4 Al at 2.53 Å, 4 Hf at 2.66 Å and 5 Co (1 at 2.82 and 4 at 2.95 Å)", "Al": "8 Co (4 at 2.51 and 4 at 2.53 Å), 5 Al (1 at 2.78 and 4 at 2.95 Å) and 1 Hf at 3.08 Å"}, "lowest_mixture_of_other_formulas": [{"formula": "Co2HfAl", "space_group": "Fm-3m", "share_of_atoms": 0.667, "formation_energy_eV_per_atom": -0.554, "structure_is_from": "the Materials Project"}, {"formula": "CoAl", "space_group": "Pm-3m", "share_of_atoms": 0.333, "formation_energy_eV_per_atom": -0.537, "structure_is_from": "the Materials Project"}], "energy_above_that_mixture_meV_per_atom": 118}, "structure": {"cell": {"a": 2.952, "c": 8.941}, "sites": [["Hf", "1a", 0, 0, 0], ["Co", "1d", 0.5, 0.5, 0.5], ["Co", "2h", 0.5, 0.5, 0.1846], ["Al", "2g", 0, 0, 0.3445]], "relaxed_in": "r²SCAN", "before_relaxation": {"source": "a guess, made by putting other elements into a known structure and scaling its cell", "space_group": "P4/mmm", "cell": {"a": 2.832, "c": 9.571}, "sites": [["Hf", "1a", 0, 0, 0], ["Co", "1d", 0.5, 0.5, 0.5], ["Co", "2h", 0.5, 0.5, 0.1782], ["Al", "2g", 0, 0, 0.3392]]}}, "notes_on_the_results": {"notes": ["Another structure of this formula, one from Alexandria in space group P-3m1, lies 66 meV per atom below the crystal. That structure has a formation energy of −0.497 eV per atom and 13.0 Å³ per atom, and is listed with 12 atoms in its primitive cell. On its own mesh of k-points, that structure's gap is zero in r²SCAN.", "In its magnetic order, a distortion strains the crystal by up to 1.7%, which is averaged out in the structure that is given.", "Its electrons could fill whole bands, but these overlap the next by at least 1.26 eV."]}, "run_times": {"relaxation_and_ground_state": ["The learned potential PET-OMat, first guess at the structure, which DFT may not use (6 atoms): 8 s on 4 vCPUs (AMD EPYC).", "r²SCAN single point, 20 runs: from 5 s (6 atoms, 588 k-points, light settings) to 26 s (12 atoms, 400 k-points, spin-polarised, light settings) on 4 vCPUs (Intel Xeon), summing to 3.7 min.", "r²SCAN single point, 10 runs (12 atoms, spin-polarised): from 8 s (300 k-points, light settings) to 30 s (512 k-points) on 16 vCPUs, summing to 2.4 min.", "r²SCAN relaxation, 4 runs (spin-polarised): from 22 s (6 atoms, 486 k-points, 11 steps) to 57 s (12 atoms, 288 k-points, 5 steps) on 16 vCPUs (Intel Xeon), summing to 2.4 min.", "r²SCAN relaxation (6 atoms, 432 k-points, spin-polarised, 5 steps): 17 s on 4 vCPUs (Intel Xeon).", "r²SCAN single point, 4 runs (12 atoms, spin-polarised, light settings): from 21 s (294 k-points) to 3.4 min (400 k-points) on 4 vCPUs (Intel Xeon), summing to 6.8 min.", "r²SCAN single point with band energies (12 atoms, 512 k-points, bands at 251 k-points, spin-polarised): 31 s on 16 vCPUs (Intel Xeon).", "r²SCAN single point with density of states (12 atoms, 180 k-points, 1,440-point k-mesh for the density of states, spin-polarised): 25 s on 16 vCPUs (Intel Xeon).", "r²SCAN+SOC single point with density of states (12 atoms, 180 k-points, 1,440-point k-mesh for the density of states): 2.4 min on 16 vCPUs (Intel Xeon).", "Together these used 2.9 vCPU-hours."]}}